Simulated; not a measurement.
{"formula": "Na6VF8", "space_group": "Fm-3m", "property": "orbital make-up of the electronic states", "method": {"name": "r²SCAN+U (U = 1 eV on V), with Löwdin's projections of the states", "program": "our DFT code", "known_error": "In our tests on eleven compounds of Cr to Ni, VASP's U, which acts on other orbitals than our DFT code's, gave the d states 1 to 9 points more of the valence edge, in one made the lowest empty state another band's, and moved the d states' centre up by up to 0.4 eV and the anion's p down by up to 0.6 in the five where those were compared, while another choice of orbitals often changes a share by 10 to 60% of itself."}, "notes": ["Our DFT code projects the states on free atoms' orbitals, made orthogonal by Löwdin's method, and our own script averages over energy, so counts and shares are approximate.", "A shell's centre is the mean energy of the middle 80% of its filled states, over all its element's atoms, and its marks are the means around their 10% and 90% points. Its count includes its share of the bonds, so a formally empty shell has one too.", "What a shell has below the lowest energy that is counted, as in the 2s bands of N, O and F, is left out, so its count can be short.", "Energies are from the valence-band top, and states are counted down to −12 eV. A shell may have gaps between its marks, so its centre is a mean and needn't be a level. Weight in a distant band can pull a mark far out, and the centre too.", "The U lowers the filled states of the shell that it acts on and raises the empty ones, so these figures depend on its size.", "The shares of the highest filled and the lowest empty state are means over any states that are degenerate with them. Those within 0.3 eV can differ, since a flatter band nearby can outweigh that state.", "The remaining notes are on the crystal's structure and ground state.", "In our tests on five chlorides and bromides, the gap in r²SCAN with a U was up to 1.5 eV too narrow. We have tested no fluoride, whose gap may be several eV too narrow.", "r²SCAN+U can choose the wrong magnetic order, or give one to a crystal that really has none."], "caution": "Some of these results are doubtful; see the notes after them.", "structure": {"cell": {"a": 9.2}, "sites": [["Na", "24d", 0, 0.25, 0.25], ["V", "4a", 0, 0, 0], ["F", "8c", 0.25, 0.25, 0.25], ["F", "24e", 0.226, 0, 0]], "relaxed_in": "r²SCAN+U (U = 1 eV on V)", "starting_structure": "a calculated one from the Alexandria database"}, "values": {"filled_shells": {"V 3d": {"electrons_per_atom": 3.5, "centre_eV": -0.85, "lower_mark_eV": -6.4, "upper_mark_eV": 0.0}, "F 2p": {"electrons_per_atom": 5.8, "centre_eV": -5.87, "lower_mark_eV": -6.7, "upper_mark_eV": -5.3}}, "shares_within_0.3_eV_of_the_valence_band_top_percent": {"V 3d": 91, "F 2p": 8, "the rest": 1}, "shares_within_0.3_eV_of_the_conduction_band_bottom_percent": {"F 2p": 1, "the rest": 99}, "shares_of_the_highest_filled_state_percent": {"V 3d": 91, "F 2p": 9}, "shares_of_the_lowest_empty_state_percent": {"the rest": 100}, "other_spins_edge_below_the_valence_band_top_eV": 5.19, "other_spins_edge_above_the_conduction_band_bottom_eV": 0.16, "top_and_bottom_have_opposite_spins": false}, "ground_state": {"method": "r²SCAN+U", "program": "our DFT code", "energy_above_hull_meV_per_atom": 6, "magnetic_order": "ferromagnetic", "kind_of_order_is_decided_in_this_method": false}, "notes_on_the_results": {"notes": ["The rest of the states lies in shells that aren't named, such as most elements' outer s, or in no orbital, as between the atoms. At the conduction-band bottom it is so large that the named shells are a poor description. Most metals' empty p shells aren't projected on, so their neighbours' counts and shares take in part of that weight.", "The remaining notes are on the crystal's structure and ground state.", "The magnetic order is undecided, since the lowest states are too close to rank with confidence.", "The gap depends on the order: in r²SCAN+U and on the same k-points, another state, with opposed spins and no net moment, has a gap that is 0.09 eV wider."]}, "run_times": {"this_property": ["Our DFT code, r²SCAN+U single point with density of states (15 atoms, 5×5×5 k-mesh, 11×11×11 k-mesh for the density of states, spin-polarised): 14 s on 16 vCPUs (Intel Xeon)."]}}